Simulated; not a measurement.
{"formula": "Mg2Pd3Au2", "space_group": "C2/m", "property": "orbital make-up of the electronic states", "method": {"name": "r²SCAN, with Löwdin's projections of the states", "program": "our DFT code", "known_error": "In our tests on 61 crystals, our DFT code and VASP agreed within 0.05 eV on a centre and 1 point on a share nine times in ten, but another choice of orbitals often changes a share by 10 to 60% of itself, and typically moves a centre by 0.1 eV, or by 0.3 for an early metal's d and 0.7 for a metal's p."}, "notes": ["Our DFT code projects the states on free atoms' orbitals, made orthogonal by Löwdin's method, and our own script averages over energy, so counts and shares are approximate.", "A shell's centre is the mean energy of the middle 80% of its filled states, over all its element's atoms, and its marks are the means around their 10% and 90% points. Its count includes its share of the bonds, so a formally empty shell has one too.", "Energies are from the Fermi level, and states are counted down to −12 eV. A shell may have gaps between its marks, so its centre is a mean and needn't be a level. Weight in a distant band can pull a mark far out, and the centre too.", "Densities of states are of both spins, and are converged to about 5%, except beside narrow peaks and in dips. Those at the Fermi level are averaged over about 0.1 eV, so beside a steep edge they take in its tail.", "These states are calculated without spin–orbit coupling, which would split Au 5d."], "caution": "Some of these results are doubtful; see the notes after them.", "values": {"filled_shells": {"Pd 4d": {"electrons_per_atom": 9.6, "centre_eV": -2.62, "lower_mark_eV": -4.9, "upper_mark_eV": -1.1}, "Au 5d": {"electrons_per_atom": 9.8, "centre_eV": -4.74, "lower_mark_eV": -5.7, "upper_mark_eV": -2.4}}, "states_at_the_fermi_level_per_eV_per_atom": 0.35, "mean_states_per_eV_per_atom_in_ranges_from_the_fermi_level": {"−1.5 to 0 eV": 0.66, "−0.3 to 0 eV": 0.38, "0 to 0.3 eV": 0.34, "0 to 1.5 eV": 0.3}, "shares_at_the_fermi_level_percent": {"Pd 4d": 36, "Au 5d": 6, "the rest": 57}, "states_at_the_fermi_level_per_eV_per_atom_of_its_element": {"Pd 4d": 0.29, "Au 5d": 0.079}}, "structure": {"cell": {"a": 8.849, "b": 4.034, "c": 6.412, "beta": 100.08}, "sites": [["Mg", "4i", 0.2966, 0, 0.8359], ["Pd", "2a", 0, 0, 0], ["Pd", "4i", 0.1372, 0, 0.4281], ["Au", "4i", 0.4153, 0, 0.2747]], "relaxed_in": "r²SCAN", "starting_structure": "a calculated one from the Alexandria database"}, "ground_state": {"method": "r²SCAN", "program": "our DFT code", "energy_above_hull_meV_per_atom": 60, "magnetic_order": "none"}, "notes_on_the_results": {"notes": ["Within 1.5 eV of the Fermi level the density of states, per eV and atom and averaged over about 0.1 eV, is highest (1.20) at the lower end of that range. Within 1.5 eV of the Fermi level it is lowest (0.25) at the upper end of that range.", "The rest of the states lies in shells that aren't named, such as most elements' outer s, or in no orbital, as between the atoms. At the Fermi level it is so large that the named shells are a poor description. Most metals' empty p shells aren't projected on, so their neighbours' counts and shares take in part of that weight."]}, "run_times": {"this_property": ["Our DFT code, r²SCAN single point with density of states (7 atoms, 600 k-points, 3,564-point k-mesh for the density of states): 34 s on 16 vCPUs (AMD EPYC)."]}}